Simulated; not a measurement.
{"property": "segregation of a dopant, solute or vacancy to a planar fault", "host": "Au", "host_structure": "fcc", "fault": "coherent twin boundary on (1 1 1)", "guest": "V on a site of Au", "series": ["Guests on sites of Au at the coherent twin boundary on (1 1 1) in fcc Au"], "definition": "A segregation energy is that of the cell with the guest at a site, less that with it at the reference, 7.2 Å from the fault's middle. A negative one means that the fault binds the guest.", "method": "r²SCAN, with plane waves and PAW, in a fixed periodic cell of 168 sites, in which the faults lie 17 Å apart and the guest 10.1 Å from its images. The learned potential PET-MAD, which knows no charge, relaxed 12 starts, with the guest or its neighbours pushed off each site. r²SCAN relaxed every atom, from each ideal site, keeping each start's symmetry. The plane waves faded out smoothly about a cutoff of 420 eV, with Gaussian smearing of 0.2 eV, and energies are taken to zero width. It was relaxed on 4×4×1 k-points, and its energy is on 6×6×2. The DFT code's search for lower electronic states ran on each final structure, on the coarser mesh, and included magnetic ones. PBEsol and RPBE repeated the main sites as single points on r²SCAN's structures, at 360 and 360 eV. The structures were scaled by 0.990 for PBEsol and 1.018 for RPBE, which brings the pure host to that functional's own volume. There is no spin–orbit coupling, and no vibration or temperature. Neighbours are listed out to 3.56 Å, or to 1.22 times the nearest one's distance if that is more.", "known_errors": "No segregation energy has been checked directly. The changes that they imply in an intrinsic fault's energy missed their check against four measured alloys of Cu and Ag, with 5 to 10% of solute: all fell, as measured, but the median error was 75% (8 mJ/m²), and the three of Cu fell too far. Wider or longer cells, or denser k-meshes, moved the energies of ten substitutional solutes in nonmagnetic elemental metals by 0.005 eV (5%) on average, and at most by 0.02. Larger cells weren't tried in compounds. A search with three times the starts and no symmetry changed one of 13 cases drawn at random, none of them an interstitial, by over 0.01 eV. That was Ni in TiN, by 0.06, which can leave its site in several directions. A metal's expansion is an estimate, corrected by the finer mesh's stress and a guessed stiffness, and can differ by 0.05 Å from its relaxed structure's.", "doubts": ["Some of these results are doubtful; see the notes after them."], "segregation_energy_on_the_site_nearest_the_fault's_middle_eV": {"r2SCAN": 0.066, "PBEsol": 0.064, "RPBE": 0.043}, "agreement": "The methods agree on the sign. They span 0.023, or 40% of their mean size.", "lowest_site_near_the_fault": {"height_ang": -2.39, "segregation_energy_eV": {"r2SCAN": 0.01, "PBEsol": 0.028, "RPBE": 0.018}}, "sites": [{"height_ang": 0.0, "segregation_energy_eV": {"r2SCAN": 0.066, "PBEsol": 0.064, "RPBE": 0.043}, "r2SCAN": {"without_the_guest": {"stacking": "hexagonal", "neighbours_ang": "6 Au at 2.916, 6 Au at 2.927", "bader_charge_e": 0.0}, "neighbours_ang": "6 Au at 2.876, 6 Au at 2.890", "move_off_the_site_ang": 0.0, "bader_charge_e": 1.26, "moment_muB": 2.53}}, {"height_ang": -2.39, "segregation_energy_eV": {"r2SCAN": 0.01, "PBEsol": 0.028, "RPBE": 0.018}, "r2SCAN": {"without_the_guest": {"stacking": "cubic", "neighbours_ang": "9 Au at 2.916, 3 Au at 2.927", "bader_charge_e": 0.0}, "neighbours_ang": "9 Au at 2.880, 3 Au at 2.883", "move_off_the_site_ang": 0.0, "bader_charge_e": 1.26, "moment_muB": 2.52, "segregation_on_the_coarser_mesh_eV": 0.003}}, {"height_ang": -4.78, "segregation_energy_eV": {"r2SCAN": -0.002}, "r2SCAN": {"without_the_guest": {"stacking": "cubic", "neighbours_ang": "12 Au at 2.917", "bader_charge_e": 0.0}, "neighbours_ang": "6 Au at 2.876, 6 Au at 2.882", "move_off_the_site_ang": 0.0, "bader_charge_e": 1.26, "moment_muB": 2.52, "segregation_on_the_coarser_mesh_eV": -0.004}}, {"height_ang": -7.16, "role": "the reference", "stands_at_eV": 0.0, "r2SCAN": {"without_the_guest": {"stacking": "cubic", "neighbours_ang": "12 Au at 2.917", "bader_charge_e": 0.0}, "neighbours_ang": "6 Au at 2.876, 6 Au at 2.881", "move_off_the_site_ang": 0.0, "bader_charge_e": 1.26, "moment_muB": 2.53}}], "change_in_the_fault's_energy_for_each_percent_of_those_sites_mJ_per_m2": {"about": "It's an estimate for dilute guests spread at random, with no segregation. One part sums the energies on the 3 atomic planes of Au nearest the fault, and is uncertain by about 0.3, from the reference alone. The other is from the clean fault's energies in the DFT code under biaxial strains of ±2%, as each per cent changes the lattice by −0.035%, taken as alike along all axes.", "r2SCAN": 1.6, "its_parts": {"from_the_sites": 1.9, "from_the_lattice": -0.3}}, "relaxation_volume_at_the_reference_from_the_cell's_pressure_r2SCAN_ang3": -1.8, "clean_fault_r2SCAN": {"energy_mJ_per_m2": 15.0, "expansion_along_the_normal_ang": 0.02, "volume_for_each_site_ang3": 17.57}, "perfect_crystal_r2SCAN": {"space_group": "Fm-3m (225)", "unstrained_cell_to_which_the_indices_refer": {"a_ang": 4.124, "b_ang": 4.124, "c_ang": 4.124, "alpha": 90.0, "beta": 90.0, "gamma": 90.0}, "bulk_modulus_at_fixed_shape_and_sites_GPa": 154}, "structures_r2SCAN": {"about": "The atoms are those nearest the guest, in Å from it, with z along the fault's normal.", "cell_ang": [[8.749, -5.051, 0.0], [0.0, 10.103, 0.0], [0.0, 0.0, 33.4]], "at_a_height_of_0.0_ang": ["V 0.000 0.000 0.000", "Au 1.436 2.492 0.000", "Au 2.876 -0.003 0.000", "Au -1.441 -2.490 0.000", "Au 1.441 -2.490 0.000", "Au -2.876 -0.003 0.000", "Au -1.436 2.492 0.000", "Au 1.441 0.832 -2.363", "Au 1.441 0.832 2.363", "Au 0.000 -1.663 -2.363", "Au 0.000 -1.663 2.363", "Au -1.441 0.832 -2.363", "Au -1.441 0.832 2.363", "Au -2.925 -1.689 -2.394", "Au -2.925 -1.689 2.394", "Au 2.925 -1.689 -2.394", "Au 2.925 -1.689 2.394", "Au 0.000 3.378 -2.394", "Au 0.000 3.378 2.394", "Au 4.374 2.525 0.000", "Au 0.000 -5.050 0.000", "Au -4.374 2.525 0.000", "Au 2.914 3.366 -2.388", "Au 2.914 3.366 2.388", "Au 4.372 0.841 -2.388", "Au 4.372 0.841 2.388", "Au -1.458 -4.207 -2.388", "Au -1.458 -4.207 2.388", "Au 1.458 -4.207 -2.388", "Au 1.458 -4.207 2.388"], "at_the_reference": ["V 0.000 0.000 0.000", "Au 1.439 0.831 -2.348", "Au 0.000 -1.662 -2.348", "Au -1.439 0.831 -2.348", "Au -1.439 -0.831 2.348", "Au 1.439 -0.831 2.348", "Au 0.000 1.662 2.348", "Au 1.441 2.495 0.000", "Au 2.881 0.000 0.000", "Au -1.441 -2.495 0.000", "Au 1.441 -2.495 0.000", "Au -2.881 0.000 0.000", "Au -1.441 2.495 0.000", "Au -2.930 -1.692 -2.389", "Au 2.930 -1.692 -2.389", "Au 0.000 3.383 -2.389", "Au 2.930 1.692 2.390", "Au 0.000 -3.383 2.390", "Au -2.930 1.692 2.390", "Au 2.909 3.364 -2.374", "Au 4.368 0.837 -2.374", "Au -1.459 -4.201 -2.374", "Au 1.459 -4.201 -2.374", "Au -4.368 0.837 -2.374", "Au -2.909 3.364 -2.374", "Au -4.368 -0.837 2.374", "Au -2.909 -3.364 2.374", "Au 2.909 -3.364 2.374", "Au 4.368 -0.837 2.374", "Au -1.459 4.202 2.374"]}, "notes_on_the_results": {"doubts": ["In r²SCAN the DFT code warned of lowered_symmetry."]}, "run_times": ["r²SCAN relaxation of the perfect crystal, in the DFT code (1 atoms): 12 s on 8 vCPUs (AMD EPYC).", "r²SCAN relaxation of a fault, with single points of it and of the perfect crystal, in the DFT code, in which at least one calculation stopped for want of memory (14 atoms): 429 s on 16 vCPUs (AMD EPYC).", "a search of a guest's sites and forms on the learned potential PET-MAD (168 atoms): 35 s on 16 vCPUs (Intel Xeon).", "r²SCAN runs of the wide cell without a guest, in the DFT code, 2 runs (168 atoms): 103 to 431 s each on 16 vCPUs (AMD EPYC, Intel Xeon 6975P-C).", "r²SCAN relaxation and single point of a guest at one site, in the DFT code, 3 runs (168 atoms): 2,488 to 2,866 s each on 16 vCPUs (AMD EPYC, Intel Xeon, Intel Xeon 6975P-C).", "r²SCAN relaxation and single point of a guest at one site, in the DFT code (168 atoms): 175 s on one H100.", "PBEsol search for the perfect crystal's volume, in the DFT code (1 atoms): 5 s on 8 vCPUs (AMD EPYC).", "PBEsol single points on r²SCAN's structures, in the DFT code, 3 runs (168 atoms): 843 to 1,007 s each on 16 vCPUs (AMD EPYC, AMD EPYC 9755, Intel Xeon).", "RPBE search for the perfect crystal's volume, in the DFT code (1 atoms): 5 s on 8 vCPUs (AMD EPYC).", "RPBE single points on r²SCAN's structures, in the DFT code, 3 runs (168 atoms): 1,025 to 1,950 s each on 16 vCPUs (Intel Xeon)."]}